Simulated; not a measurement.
{"material": "amorphous Ta₀.₇Y₀.₃O₁.₆N₀.₄ on GaN", "family": "amorphous insulators on GaN and silicon carbide", "design": {"channel": "GaN", "host": "Ta", "guest": "Y", "share": 0.3, "nitrogen": 0.2}, "what": "one periodic stack of amorphous Ta₀.₇Y₀.₃O₁.₆N₀.₄ and GaN(0001), with two interfaces", "formula": "Ga120Ta25Y11H18N136O64", "method": "Quenched from the melt with the learned potential PET-MAD, and partly relaxed in r²SCAN with the channel's inner planes held. The barriers use this stack's line-up, HSE06 edges for the channel, and dielectric-dependent PBE0 edges for the vibrating glass. The channel is two mirrored halves, whose backs are capped with hydrogen and face each other across a gap.", "check_against_measurements": {"summary": "Barriers for holes were compared with 18 photoemission values from three groups, mostly of simple oxides on GaN. A change of insulator within one group's values was 0.63 eV off, against 1.03 eV for predicting no change, but among the metal oxides alone it was hardly better than predicting no change. Barriers for electrons failed the same check (1.6 eV off, no better than no change), and oxynitrides, the interface's own dipole and the other properties are unchecked.", "properties": {"barrier for holes": {"bar": "missed, with an error in a change of 0.63 eV, where 0.5 was allowed and predicting no change gives 1.03", "least_change_taken_as_resolved": "0.65 eV"}}, "failed": {"barrier for electrons": "an error in a change of 1.63 eV, against a bar of 0.50 and 1.60 for predicting no change"}}, "known_limit": "Against 12 measured cases on GaN and SiC, ten of this method's conduction edges were within about 0.8 eV, as often high as low. MgO's was about 3 eV too low, and that of an oxide of Al and Ti 1.5 eV too high. So a change in the barrier for electrons between insulators was no better than predicting none.", "caveats": ["By our own rule, a cell is partly crystallised if its cations' strongest Bragg peak is over half a perfect crystal's. Glassy ones have 0.15 to 0.4 of it, and some lie between.", "The hybrid's gaps of these glasses can miss those of real films by about 2 eV either way. Silica's is 9.9 eV against a measured 8.9 (Afanas'ev and Stesmans, 2000), and MgO's barriers on GaN are 2.3 eV for holes and 0.1 for electrons, against a measured 1.2 and 2.8 (Supardan and colleagues, 2019)."], "against_photoemission": "This very pair wasn't compared. In the check's Ta₂O₅ on GaN, the insulator's conduction edge over the channel's valence edge is 0.78 eV above one group's measured value, and the barrier for holes is 0.44 eV above one group's measured value. Nitrogen moves the valence edge, and this design may miss by another amount.", "quench_ps": 13.8, "partly_crystallised": false, "strongest_bragg_peak_of_the_cations": 0.231, "barriers_ev": {"electrons": 1.174, "holes": 0.142}, "r2scan_gap_at_one_k_point_ev": 1.972, "largest_force_left_ev_angstrom": 0.84, "structure_from_learned_potential": {"lattice_angstrom": [[9.567, 5.524, 0.0], [-9.567, 5.524, 0.0], [0.0, 0.0, 47.251]], "sites_fractional": [["Ga", 0.9938, 0.4955, 0.5924], ["Ga", 0.1623, 0.8293, 0.5957], ["Ga", 0.9922, 0.9911, 0.5912], ["Ga", 0.1641, 0.3331, 0.5943], ["Ga", 0.3269, 0.6649, 0.5913], ["Ga", 0.3249, 0.1595, 0.5958], ["Ga", 0.4978, 0.4958, 0.5924], ["Ga", 0.659, 0.8253, 0.5953], ["Ga", 0.491, 0.9896, 0.5966], ["Ga", 0.6592, 0.3254, 0.5955], ["Ga", 0.8249, 0.6606, 0.5931], ["Ga", 0.8294, 0.1591, 0.5934], ["N", 0.16, 0.6644, 0.5795], ["N", 0.3286, 0.9953, 0.5815], ["N", 0.1619, 0.1633, 0.5809], ["N", 0.3306, 0.498, 0.5799], ["N", 0.4963, 0.8313, 0.5803], ["N", 0.4921, 0.3233, 0.5808], ["N", 0.6622, 0.6632, 0.5791], ["N", 0.8259, 0.9924, 0.5798], ["N", 0.6594, 0.1583, 0.5826], ["N", 0.8233, 0.491, 0.5801], ["N", 0.996, 0.8249, 0.5797], ["N", 0.9949, 0.3289, 0.5801], ["Ga", 0.1656, 0.667, 0.5385], ["Ga", 0.3329, 0.9993, 0.5398], ["Ga", 0.1669, 0.1667, 0.5392], ["Ga", 0.3331, 0.4997, 0.5386], ["Ga", 0.5006, 0.8341, 0.5391], ["Ga", 0.4991, 0.3314, 0.5393], ["Ga", 0.6665, 0.667, 0.5386], ["Ga", 0.8318, 0.9987, 0.5387], ["Ga", 0.6653, 0.1655, 0.5399], ["Ga", 0.8315, 0.4986, 0.5389], ["Ga", 1.0, 0.8315, 0.5387], ["Ga", 0.9996, 0.3328, 0.5389], ["N", 0.0, 0.5, 0.5253], ["N", 0.1667, 0.8333, 0.5253], ["N", 0.0, 0.0, 0.5253], ["N", 0.1667, 0.3333, 0.5253], ["N", 0.3333, 0.6667, 0.5253], ["N", 0.3333, 0.1667, 0.5253], ["N", 0.5, 0.5, 0.5253], ["N", 0.6667, 0.8333, 0.5253], ["N", 0.5, 0.0, 0.5253], ["N", 0.6667, 0.3333, 0.5253], ["N", 0.8333, 0.6667, 0.5253], ["N", 0.8333, 0.1667, 0.5253], ["Ga", 0.0, 0.5, 0.4839], ["Ga", 0.1667, 0.8333, 0.4839], ["Ga", 0.0, 0.0, 0.4839], ["Ga", 0.1667, 0.3333, 0.4839], ["Ga", 0.3333, 0.6667, 0.4839], ["Ga", 0.3333, 0.1667, 0.4839], ["Ga", 0.5, 0.5, 0.4839], ["Ga", 0.6667, 0.8333, 0.4839], ["Ga", 0.5, 0.0, 0.4839], ["Ga", 0.6667, 0.3333, 0.4839], ["Ga", 0.8333, 0.6667, 0.4839], ["Ga", 0.8333, 0.1667, 0.4839], ["N", 0.1667, 0.6667, 0.4703], ["N", 0.3333, 1.0, 0.4703], ["N", 0.1667, 0.1667, 0.4703], ["N", 0.3333, 0.5, 0.4703], ["N", 0.5, 0.8333, 0.4703], ["N", 0.5, 0.3333, 0.4703], ["N", 0.6667, 0.6667, 0.4703], ["N", 0.8333, 1.0, 0.4703], ["N", 0.6667, 0.1667, 0.4703], ["N", 0.8333, 0.5, 0.4703], ["N", 0.0, 0.8333, 0.4703], ["N", 1.0, 0.3333, 0.4703], ["Ga", 0.1667, 0.6667, 0.4289], ["Ga", 0.3333, 1.0, 0.4289], ["Ga", 0.1667, 0.1667, 0.4289], ["Ga", 0.3333, 0.5, 0.4289], ["Ga", 0.5, 0.8333, 0.4289], ["Ga", 0.5, 0.3333, 0.4289], ["Ga", 0.6667, 0.6667, 0.4289], ["Ga", 0.8333, 1.0, 0.4289], ["Ga", 0.6667, 0.1667, 0.4289], ["Ga", 0.8333, 0.5, 0.4289], ["Ga", 0.0, 0.8333, 0.4289], ["Ga", 1.0, 0.3333, 0.4289], ["N", 0.0, 0.5, 0.4154], ["N", 0.1667, 0.8333, 0.4154], ["N", 0.0, 0.0, 0.4154], ["N", 0.1667, 0.3333, 0.4154], ["N", 0.3333, 0.6667, 0.4154], ["N", 0.3333, 0.1667, 0.4154], ["N", 0.5, 0.5, 0.4154], ["N", 0.6667, 0.8333, 0.4154], ["N", 0.5, 0.0, 0.4154], ["N", 0.6667, 0.3333, 0.4154], ["N", 0.8333, 0.6667, 0.4154], ["N", 0.8333, 0.1667, 0.4154], ["Ga", 0.0, 0.5, 0.3739], ["Ga", 0.1667, 0.8333, 0.3739], ["Ga", 0.0, 0.0, 0.3739], ["Ga", 0.1667, 0.3333, 0.3739], ["Ga", 0.3333, 0.6667, 0.3739], ["Ga", 0.3333, 0.1667, 0.3739], ["Ga", 0.5, 0.5, 0.3739], ["Ga", 0.6667, 0.8333, 0.3739], ["Ga", 0.5, 0.0, 0.3739], ["Ga", 0.6667, 0.3333, 0.3739], ["Ga", 0.8333, 0.6667, 0.3739], ["Ga", 0.8333, 0.1667, 0.3739], ["N", 0.1667, 0.6667, 0.3604], ["N", 0.3333, 1.0, 0.3604], ["N", 0.1667, 0.1667, 0.3604], ["N", 0.3333, 0.5, 0.3604], ["N", 0.5, 0.8333, 0.3604], ["N", 0.5, 0.3333, 0.3604], ["N", 0.6667, 0.6667, 0.3604], ["N", 0.8333, 1.0, 0.3604], ["N", 0.6667, 0.1667, 0.3604], ["N", 0.8333, 0.5, 0.3604], ["N", 0.0, 0.8333, 0.3604], ["N", 1.0, 0.3333, 0.3604], ["H", 0.3333, 1.0, 0.3388], ["H", 0.1667, 0.1667, 0.3388], ["H", 0.3333, 0.5, 0.3388], ["H", 0.5, 0.8333, 0.3388], ["H", 0.6667, 0.6667, 0.3388], ["H", 0.6667, 0.1667, 0.3388], ["H", 0.8333, 0.5, 0.3388], ["H", 0.0, 0.8333, 0.3388], ["H", 1.0, 0.3333, 0.3388], ["Ga", 0.004, 0.5013, 0.0071], ["Ga", 0.1739, 0.8369, 0.0005], ["Ga", 0.0028, 0.9966, 0.0007], ["Ga", 0.1756, 0.3332, 0.0001], ["Ga", 0.3393, 0.671, 0.9993], ["Ga", 0.3348, 0.1673, 0.0026], ["Ga", 0.5039, 0.5007, 0.001], ["Ga", 0.6691, 0.834, 0.0015], ["Ga", 0.5057, 0.0053, 0.9983], ["Ga", 0.6684, 0.3345, 0.9973], ["Ga", 0.8352, 0.6669, 0.0011], ["Ga", 0.8373, 0.1666, 0.0003], ["N", 0.1713, 0.6678, 0.014], ["N", 0.3399, 0.0015, 0.0142], ["N", 0.1667, 0.1642, 0.0146], ["N", 0.3375, 0.5036, 0.0136], ["N", 0.5028, 0.8379, 0.0135], ["N", 0.5041, 0.3348, 0.0142], ["N", 0.6705, 0.6686, 0.0141], ["N", 0.8375, 0.0006, 0.014], ["N", 0.6724, 0.1714, 0.0128], ["N", 0.8346, 0.4986, 0.0133], ["N", 0.0032, 0.8308, 0.0144], ["N", 0.0055, 0.3336, 0.013], ["Ga", 0.1692, 0.6687, 0.0558], ["Ga", 0.3349, 0.0001, 0.0552], ["Ga", 0.1665, 0.166, 0.0555], ["Ga", 0.3341, 0.5008, 0.0548], ["Ga", 0.5003, 0.8345, 0.0548], ["Ga", 0.501, 0.3338, 0.0551], ["Ga", 0.667, 0.6672, 0.0553], ["Ga", 0.834, 0.9998, 0.0552], ["Ga", 0.6668, 0.1673, 0.0543], ["Ga", 0.8313, 0.4992, 0.0555], ["Ga", 0.0005, 0.8333, 0.0552], ["Ga", 0.0006, 0.3314, 0.0555], ["N", 0.0, 0.5, 0.0685], ["N", 0.1667, 0.8333, 0.0685], ["N", 0.0, 0.0, 0.0685], ["N", 0.1667, 0.3333, 0.0685], ["N", 0.3333, 0.6667, 0.0685], ["N", 0.3333, 0.1667, 0.0685], ["N", 0.5, 0.5, 0.0685], ["N", 0.6667, 0.8333, 0.0685], ["N", 0.5, 0.0, 0.0685], ["N", 0.6667, 0.3333, 0.0685], ["N", 0.8333, 0.6667, 0.0685], ["N", 0.8333, 0.1667, 0.0685], ["Ga", 0.0, 0.5, 0.1099], ["Ga", 0.1667, 0.8333, 0.1099], ["Ga", 0.0, 0.0, 0.1099], ["Ga", 0.1667, 0.3333, 0.1099], ["Ga", 0.3333, 0.6667, 0.1099], ["Ga", 0.3333, 0.1667, 0.1099], ["Ga", 0.5, 0.5, 0.1099], ["Ga", 0.6667, 0.8333, 0.1099], ["Ga", 0.5, 0.0, 0.1099], ["Ga", 0.6667, 0.3333, 0.1099], ["Ga", 0.8333, 0.6667, 0.1099], ["Ga", 0.8333, 0.1667, 0.1099], ["N", 0.1667, 0.6667, 0.1235], ["N", 0.3333, 1.0, 0.1235], ["N", 0.1667, 0.1667, 0.1235], ["N", 0.3333, 0.5, 0.1235], ["N", 0.5, 0.8333, 0.1235], ["N", 0.5, 0.3333, 0.1235], ["N", 0.6667, 0.6667, 0.1235], ["N", 0.8333, 1.0, 0.1235], ["N", 0.6667, 0.1667, 0.1235], ["N", 0.8333, 0.5, 0.1235], ["N", 0.0, 0.8333, 0.1235], ["N", 1.0, 0.3333, 0.1235], ["Ga", 0.1667, 0.6667, 0.1649], ["Ga", 0.3333, 1.0, 0.1649], ["Ga", 0.1667, 0.1667, 0.1649], ["Ga", 0.3333, 0.5, 0.1649], ["Ga", 0.5, 0.8333, 0.1649], ["Ga", 0.5, 0.3333, 0.1649], ["Ga", 0.6667, 0.6667, 0.1649], ["Ga", 0.8333, 1.0, 0.1649], ["Ga", 0.6667, 0.1667, 0.1649], ["Ga", 0.8333, 0.5, 0.1649], ["Ga", 0.0, 0.8333, 0.1649], ["Ga", 1.0, 0.3333, 0.1649], ["N", 0.0, 0.5, 0.1784], ["N", 0.1667, 0.8333, 0.1784], ["N", 0.0, 0.0, 0.1784], ["N", 0.1667, 0.3333, 0.1784], ["N", 0.3333, 0.6667, 0.1784], ["N", 0.3333, 0.1667, 0.1784], ["N", 0.5, 0.5, 0.1784], ["N", 0.6667, 0.8333, 0.1784], ["N", 0.5, 0.0, 0.1784], ["N", 0.6667, 0.3333, 0.1784], ["N", 0.8333, 0.6667, 0.1784], ["N", 0.8333, 0.1667, 0.1784], ["Ga", 0.0, 0.5, 0.2199], ["Ga", 0.1667, 0.8333, 0.2199], ["Ga", 0.0, 0.0, 0.2199], ["Ga", 0.1667, 0.3333, 0.2199], ["Ga", 0.3333, 0.6667, 0.2199], ["Ga", 0.3333, 0.1667, 0.2199], ["Ga", 0.5, 0.5, 0.2199], ["Ga", 0.6667, 0.8333, 0.2199], ["Ga", 0.5, 0.0, 0.2199], ["Ga", 0.6667, 0.3333, 0.2199], ["Ga", 0.8333, 0.6667, 0.2199], ["Ga", 0.8333, 0.1667, 0.2199], ["N", 0.1667, 0.6667, 0.2334], ["N", 0.3333, 1.0, 0.2334], ["N", 0.1667, 0.1667, 0.2334], ["N", 0.3333, 0.5, 0.2334], ["N", 0.5, 0.8333, 0.2334], ["N", 0.5, 0.3333, 0.2334], ["N", 0.6667, 0.6667, 0.2334], ["N", 0.8333, 1.0, 0.2334], ["N", 0.6667, 0.1667, 0.2334], ["N", 0.8333, 0.5, 0.2334], ["N", 0.0, 0.8333, 0.2334], ["N", 1.0, 0.3333, 0.2334], ["H", 0.3333, 1.0, 0.255], ["H", 0.1667, 0.1667, 0.255], ["H", 0.3333, 0.5, 0.255], ["H", 0.5, 0.8333, 0.255], ["H", 0.6667, 0.6667, 0.255], ["H", 0.6667, 0.1667, 0.255], ["H", 0.8333, 0.5, 0.255], ["H", 0.0, 0.8333, 0.255], ["H", 1.0, 0.3333, 0.255], ["N", 0.8483, 0.5285, 0.6838], ["O", 0.4787, 0.5414, 0.7419], ["Ta", 0.3229, 0.8036, 0.6604], ["O", 0.0373, 0.7495, 0.7909], ["Y", 0.0373, 0.1653, 0.9338], ["O", 0.2075, 0.9028, 0.7419], ["N", 0.6086, 0.535, 0.8462], ["Ta", 0.5339, 0.6087, 0.8719], ["O", 0.3269, 0.4448, 0.6967], ["O", 0.32, 0.7696, 0.7599], ["Y", 0.3355, 0.8339, 0.9284], ["O", 0.4, 0.2186, 0.8536], ["O", 0.7818, 0.5828, 0.9072], ["O", 0.8493, 0.1494, 0.6324], ["Ta", 0.4449, 0.3993, 0.7168], ["O", 0.6673, 0.6216, 0.6856], ["O", 0.9834, 0.9946, 0.7292], ["N", 0.7549, 0.4772, 0.7951], ["O", 0.3638, 0.039, 0.9115], ["Ta", 0.6511, 0.4861, 0.6533], ["Ta", 0.784, 0.6064, 0.7173], ["O", 0.1992, 0.3226, 0.9623], ["N", 0.0467, 0.682, 0.9117], ["N", 0.6525, 0.3471, 0.9577], ["Ta", 0.1232, 0.6893, 0.7614], ["O", 0.0697, 0.5399, 0.7856], ["Ta", 0.6444, 0.4952, 0.9348], ["O", 0.6637, 0.8512, 0.9622], ["O", 0.0378, 0.1001, 0.6723], ["Ta", 0.9817, 0.6577, 0.6521], ["O", 0.5638, 0.1659, 0.7664], ["O", 0.838, 0.6644, 0.9613], ["O", 0.9013, 0.6045, 0.851], ["N", 0.6424, 0.4424, 0.7351], ["Ta", 0.4385, 0.3733, 0.8337], ["O", 0.8442, 0.1501, 0.961], ["Ta", 0.2378, 0.2647, 0.7826], ["O", 0.5596, 0.7856, 0.8608], ["O", 0.3169, 0.6768, 0.6303], ["Y", 0.1038, 0.2849, 0.8549], ["N", 0.1681, 0.3532, 0.6341], ["O", 0.2979, 0.1239, 0.636], ["N", 0.4412, 0.3296, 0.7925], ["Ta", 0.6048, 0.3496, 0.772], ["O", 0.5754, 0.9172, 0.9074], ["Ta", 0.4771, 0.1789, 0.9396], ["O", 0.5139, 0.3448, 0.6833], ["O", 0.7737, 0.9986, 0.6963], ["Y", 0.2183, 0.0634, 0.8783], ["O", 0.1062, 0.8519, 0.8629], ["Y", 0.9911, 0.3364, 0.7665], ["O", 0.2565, 0.3494, 0.8198], ["Ta", 0.6805, 0.9987, 0.9416], ["O", 0.9848, 0.9613, 0.6299], ["O", 0.1532, 0.075, 0.7739], ["O", 0.6145, 0.1436, 0.7046], ["Y", 0.4618, 0.9829, 0.7381], ["O", 0.3397, 0.6781, 0.9605], ["O", 0.1482, 0.2092, 0.894], ["Ta", 0.7325, 0.9301, 0.8776], ["O", 0.0855, 0.0721, 0.8393], ["O", 0.5204, 0.5197, 0.9623], ["Ta", 0.7967, 0.1745, 0.7091], ["O", 0.0269, 0.9117, 0.9099], ["O", 0.5043, 0.3323, 0.9151], ["O", 0.6392, 0.3154, 0.636], ["N", 0.831, 0.1311, 0.7455], ["O", 0.3546, 0.4592, 0.8645], ["Ta", 0.9889, 0.4961, 0.7035], ["O", 0.8304, 0.0483, 0.9109], ["Ta", 0.7753, 0.9312, 0.7427], ["O", 0.5777, 0.8618, 0.7386], ["O", 0.1334, 0.6542, 0.6794], ["O", 0.3418, 0.162, 0.9636], ["O", 0.8532, 0.8027, 0.8209], ["O", 0.0426, 0.4373, 0.8673], ["O", 0.8639, 0.3671, 0.7314], ["O", 0.0034, 0.9736, 0.9617], ["Ta", 0.8779, 0.6495, 0.8137], ["O", 0.7945, 0.8012, 0.8802], ["Ta", 0.013, 0.8098, 0.9438], ["O", 0.6483, 0.8115, 0.6333], ["Ta", 0.1285, 0.9908, 0.657], ["N", 0.8157, 0.6425, 0.6335], ["O", 0.4583, 0.9674, 0.6367], ["Ta", 0.0918, 0.5351, 0.9008], ["N", 0.8298, 0.0491, 0.8468], ["Y", 0.7949, 0.8558, 0.6641], ["O", 0.1976, 0.3675, 0.7581], ["O", 0.0704, 0.4032, 0.9268], ["Ta", 0.0093, 0.2355, 0.6549], ["Ta", 0.1641, 0.0385, 0.732], ["O", 0.019, 0.1971, 0.799], ["O", 0.774, 0.7551, 0.7332], ["Ta", 0.9447, 0.7349, 0.882], ["Y", 0.3644, 0.5338, 0.6537], ["O", 0.5423, 0.5889, 0.9117], ["O", 0.2366, 0.0679, 0.6929], ["N", 0.1596, 0.832, 0.638], ["N", 0.5142, 0.4904, 0.6319], ["O", 0.8109, 0.934, 0.7811], ["O", 0.3729, 0.933, 0.6906], ["N", 0.1758, 0.8375, 0.9611], ["O", 0.9903, 0.52, 0.6307], ["N", 0.5296, 0.0309, 0.9567], ["Y", 0.4802, 0.1415, 0.6667], ["Y", 0.3729, 0.6431, 0.7276], ["O", 0.9845, 0.8241, 0.6772], ["O", 0.138, 0.5545, 0.7321], ["O", 0.9651, 0.644, 0.7335], ["O", 0.2877, 0.6386, 0.9036], ["Y", 0.3363, 0.5104, 0.9366], ["Ta", 0.9225, 0.0077, 0.8171], ["O", 0.3299, 0.235, 0.7383], ["O", 0.4016, 0.7126, 0.6825], ["N", 0.9651, 0.3234, 0.6862]]}, "structure_after_r2scan": {"lattice_angstrom": [[9.567, 5.524, 0.0], [-9.567, 5.524, 0.0], [0.0, 0.0, 47.251]], "sites_fractional": [["Ga", 0.9978, 0.5008, 0.592], ["Ga", 0.1671, 0.8352, 0.5955], ["Ga", 0.9961, 0.9961, 0.5917], ["Ga", 0.1674, 0.3379, 0.5951], ["Ga", 0.3311, 0.6698, 0.5915], ["Ga", 0.329, 0.1639, 0.5952], ["Ga", 0.5015, 0.4997, 0.5922], ["Ga", 0.6642, 0.8304, 0.5959], ["Ga", 0.4957, 0.9946, 0.596], ["Ga", 0.6635, 0.3302, 0.595], ["Ga", 0.8291, 0.6647, 0.593], ["Ga", 0.835, 0.1649, 0.5939], ["N", 0.1646, 0.6695, 0.5795], ["N", 0.333, 0.9999, 0.5811], ["N", 0.1653, 0.1681, 0.581], ["N", 0.3337, 0.502, 0.5801], ["N", 0.5011, 0.8353, 0.5803], ["N", 0.4961, 0.3274, 0.5805], ["N", 0.666, 0.6679, 0.5793], ["N", 0.83, 0.9975, 0.5801], ["N", 0.6645, 0.1629, 0.5825], ["N", 0.827, 0.4952, 0.5798], ["N", 0.9998, 0.8301, 0.5798], ["N", 0.9991, 0.3339, 0.5802], ["Ga", 0.1664, 0.6678, 0.5386], ["Ga", 0.3333, 0.9998, 0.5396], ["Ga", 0.1672, 0.1675, 0.5394], ["Ga", 0.3332, 0.5, 0.5388], ["Ga", 0.5012, 0.8345, 0.5392], ["Ga", 0.4994, 0.3319, 0.5392], ["Ga", 0.667, 0.6677, 0.5387], ["Ga", 0.8321, 0.9991, 0.539], ["Ga", 0.666, 0.166, 0.5399], ["Ga", 0.8319, 0.4992, 0.5388], ["Ga", 0.0004, 0.8323, 0.5388], ["Ga", 0.0002, 0.3333, 0.539], ["N", 0.0, 0.5, 0.5253], ["N", 0.1667, 0.8333, 0.5253], ["N", 0.0, 0.0, 0.5253], ["N", 0.1667, 0.3333, 0.5253], ["N", 0.3333, 0.6667, 0.5253], ["N", 0.3333, 0.1667, 0.5253], ["N", 0.5, 0.5, 0.5253], ["N", 0.6667, 0.8333, 0.5253], ["N", 0.5, 0.0, 0.5253], ["N", 0.6667, 0.3333, 0.5253], ["N", 0.8333, 0.6667, 0.5253], ["N", 0.8333, 0.1667, 0.5253], ["Ga", 0.0, 0.5, 0.4839], ["Ga", 0.1667, 0.8333, 0.4839], ["Ga", 0.0, 0.0, 0.4839], ["Ga", 0.1667, 0.3333, 0.4839], ["Ga", 0.3333, 0.6667, 0.4839], ["Ga", 0.3333, 0.1667, 0.4839], ["Ga", 0.5, 0.5, 0.4839], ["Ga", 0.6667, 0.8333, 0.4839], ["Ga", 0.5, 0.0, 0.4839], ["Ga", 0.6667, 0.3333, 0.4839], ["Ga", 0.8333, 0.6667, 0.4839], ["Ga", 0.8333, 0.1667, 0.4839], ["N", 0.1667, 0.6667, 0.4703], ["N", 0.3333, 1.0, 0.4703], ["N", 0.1667, 0.1667, 0.4703], ["N", 0.3333, 0.5, 0.4703], ["N", 0.5, 0.8333, 0.4703], ["N", 0.5, 0.3333, 0.4703], ["N", 0.6667, 0.6667, 0.4703], ["N", 0.8333, 1.0, 0.4703], ["N", 0.6667, 0.1667, 0.4703], ["N", 0.8333, 0.5, 0.4703], ["N", 0.0, 0.8333, 0.4703], ["N", 1.0, 0.3333, 0.4703], ["Ga", 0.1667, 0.6667, 0.4289], ["Ga", 0.3333, 1.0, 0.4289], ["Ga", 0.1667, 0.1667, 0.4289], ["Ga", 0.3333, 0.5, 0.4289], ["Ga", 0.5, 0.8333, 0.4289], ["Ga", 0.5, 0.3333, 0.4289], ["Ga", 0.6667, 0.6667, 0.4289], ["Ga", 0.8333, 1.0, 0.4289], ["Ga", 0.6667, 0.1667, 0.4289], ["Ga", 0.8333, 0.5, 0.4289], ["Ga", 0.0, 0.8333, 0.4289], ["Ga", 1.0, 0.3333, 0.4289], ["N", 0.0, 0.5, 0.4154], ["N", 0.1667, 0.8333, 0.4154], ["N", 0.0, 0.0, 0.4154], ["N", 0.1667, 0.3333, 0.4154], ["N", 0.3333, 0.6667, 0.4154], ["N", 0.3333, 0.1667, 0.4154], ["N", 0.5, 0.5, 0.4154], ["N", 0.6667, 0.8333, 0.4154], ["N", 0.5, 0.0, 0.4154], ["N", 0.6667, 0.3333, 0.4154], ["N", 0.8333, 0.6667, 0.4154], ["N", 0.8333, 0.1667, 0.4154], ["Ga", 0.0, 0.5, 0.3739], ["Ga", 0.1667, 0.8333, 0.3739], ["Ga", 0.0, 0.0, 0.3739], ["Ga", 0.1667, 0.3333, 0.3739], ["Ga", 0.3333, 0.6667, 0.3739], ["Ga", 0.3333, 0.1667, 0.3739], ["Ga", 0.5, 0.5, 0.3739], ["Ga", 0.6667, 0.8333, 0.3739], ["Ga", 0.5, 0.0, 0.3739], ["Ga", 0.6667, 0.3333, 0.3739], ["Ga", 0.8333, 0.6667, 0.3739], ["Ga", 0.8333, 0.1667, 0.3739], ["N", 0.1667, 0.6667, 0.3604], ["N", 0.3333, 1.0, 0.3604], ["N", 0.1667, 0.1667, 0.3604], ["N", 0.3333, 0.5, 0.3604], ["N", 0.5, 0.8333, 0.3604], ["N", 0.5, 0.3333, 0.3604], ["N", 0.6667, 0.6667, 0.3604], ["N", 0.8333, 1.0, 0.3604], ["N", 0.6667, 0.1667, 0.3604], ["N", 0.8333, 0.5, 0.3604], ["N", 0.0, 0.8333, 0.3604], ["N", 1.0, 0.3333, 0.3604], ["H", 0.3333, 1.0, 0.3388], ["H", 0.1667, 0.1667, 0.3388], ["H", 0.3333, 0.5, 0.3388], ["H", 0.5, 0.8333, 0.3388], ["H", 0.6667, 0.6667, 0.3388], ["H", 0.6667, 0.1667, 0.3388], ["H", 0.8333, 0.5, 0.3388], ["H", 0.0, 0.8333, 0.3388], ["H", 1.0, 0.3333, 0.3388], ["Ga", 0.0007, 0.4994, 0.0063], ["Ga", 0.1691, 0.8339, 0.9996], ["Ga", 0.9994, 0.9946, 0.9995], ["Ga", 0.17, 0.3291, 0.9992], ["Ga", 0.3351, 0.6679, 0.999], ["Ga", 0.3317, 0.1649, 0.002], ["Ga", 0.5002, 0.4979, 0.001], ["Ga", 0.6658, 0.8313, 0.0012], ["Ga", 0.5014, 0.0021, 0.998], ["Ga", 0.6632, 0.3303, 0.9971], ["Ga", 0.8322, 0.6649, 0.0009], ["Ga", 0.8323, 0.1634, 0.9994], ["N", 0.1681, 0.6661, 0.0139], ["N", 0.3358, 0.9987, 0.0138], ["N", 0.1635, 0.1616, 0.0141], ["N", 0.333, 0.4998, 0.0133], ["N", 0.4995, 0.8349, 0.0133], ["N", 0.5, 0.332, 0.0142], ["N", 0.667, 0.666, 0.014], ["N", 0.8347, 0.9985, 0.0136], ["N", 0.6685, 0.1679, 0.0128], ["N", 0.831, 0.4961, 0.0132], ["N", 1.0, 0.8298, 0.0141], ["N", 0.001, 0.3309, 0.0126], ["Ga", 0.1687, 0.6685, 0.0555], ["Ga", 0.3344, 0.9998, 0.0548], ["Ga", 0.166, 0.1656, 0.055], ["Ga", 0.3334, 0.5002, 0.0545], ["Ga", 0.4998, 0.8343, 0.0545], ["Ga", 0.5003, 0.3332, 0.055], ["Ga", 0.6665, 0.6668, 0.0552], ["Ga", 0.8339, 0.9997, 0.0547], ["Ga", 0.6663, 0.1668, 0.0541], ["Ga", 0.8309, 0.499, 0.0552], ["Ga", 0.0003, 0.8335, 0.0549], ["Ga", 0.0001, 0.3311, 0.0551], ["N", 0.0, 0.5, 0.0685], ["N", 0.1667, 0.8333, 0.0685], ["N", 0.0, 0.0, 0.0685], ["N", 0.1667, 0.3333, 0.0685], ["N", 0.3333, 0.6667, 0.0685], ["N", 0.3333, 0.1667, 0.0685], ["N", 0.5, 0.5, 0.0685], ["N", 0.6667, 0.8333, 0.0685], ["N", 0.5, 0.0, 0.0685], ["N", 0.6667, 0.3333, 0.0685], ["N", 0.8333, 0.6667, 0.0685], ["N", 0.8333, 0.1667, 0.0685], ["Ga", 0.0, 0.5, 0.1099], ["Ga", 0.1667, 0.8333, 0.1099], ["Ga", 0.0, 0.0, 0.1099], ["Ga", 0.1667, 0.3333, 0.1099], ["Ga", 0.3333, 0.6667, 0.1099], ["Ga", 0.3333, 0.1667, 0.1099], ["Ga", 0.5, 0.5, 0.1099], ["Ga", 0.6667, 0.8333, 0.1099], ["Ga", 0.5, 0.0, 0.1099], ["Ga", 0.6667, 0.3333, 0.1099], ["Ga", 0.8333, 0.6667, 0.1099], ["Ga", 0.8333, 0.1667, 0.1099], ["N", 0.1667, 0.6667, 0.1235], ["N", 0.3333, 1.0, 0.1235], ["N", 0.1667, 0.1667, 0.1235], ["N", 0.3333, 0.5, 0.1235], ["N", 0.5, 0.8333, 0.1235], ["N", 0.5, 0.3333, 0.1235], ["N", 0.6667, 0.6667, 0.1235], ["N", 0.8333, 1.0, 0.1235], ["N", 0.6667, 0.1667, 0.1235], ["N", 0.8333, 0.5, 0.1235], ["N", 0.0, 0.8333, 0.1235], ["N", 1.0, 0.3333, 0.1235], ["Ga", 0.1667, 0.6667, 0.1649], ["Ga", 0.3333, 1.0, 0.1649], ["Ga", 0.1667, 0.1667, 0.1649], ["Ga", 0.3333, 0.5, 0.1649], ["Ga", 0.5, 0.8333, 0.1649], ["Ga", 0.5, 0.3333, 0.1649], ["Ga", 0.6667, 0.6667, 0.1649], ["Ga", 0.8333, 1.0, 0.1649], ["Ga", 0.6667, 0.1667, 0.1649], ["Ga", 0.8333, 0.5, 0.1649], ["Ga", 0.0, 0.8333, 0.1649], ["Ga", 1.0, 0.3333, 0.1649], ["N", 0.0, 0.5, 0.1784], ["N", 0.1667, 0.8333, 0.1784], ["N", 0.0, 0.0, 0.1784], ["N", 0.1667, 0.3333, 0.1784], ["N", 0.3333, 0.6667, 0.1784], ["N", 0.3333, 0.1667, 0.1784], ["N", 0.5, 0.5, 0.1784], ["N", 0.6667, 0.8333, 0.1784], ["N", 0.5, 0.0, 0.1784], ["N", 0.6667, 0.3333, 0.1784], ["N", 0.8333, 0.6667, 0.1784], ["N", 0.8333, 0.1667, 0.1784], ["Ga", 0.0, 0.5, 0.2199], ["Ga", 0.1667, 0.8333, 0.2199], ["Ga", 0.0, 0.0, 0.2199], ["Ga", 0.1667, 0.3333, 0.2199], ["Ga", 0.3333, 0.6667, 0.2199], ["Ga", 0.3333, 0.1667, 0.2199], ["Ga", 0.5, 0.5, 0.2199], ["Ga", 0.6667, 0.8333, 0.2199], ["Ga", 0.5, 0.0, 0.2199], ["Ga", 0.6667, 0.3333, 0.2199], ["Ga", 0.8333, 0.6667, 0.2199], ["Ga", 0.8333, 0.1667, 0.2199], ["N", 0.1667, 0.6667, 0.2334], ["N", 0.3333, 1.0, 0.2334], ["N", 0.1667, 0.1667, 0.2334], ["N", 0.3333, 0.5, 0.2334], ["N", 0.5, 0.8333, 0.2334], ["N", 0.5, 0.3333, 0.2334], ["N", 0.6667, 0.6667, 0.2334], ["N", 0.8333, 1.0, 0.2334], ["N", 0.6667, 0.1667, 0.2334], ["N", 0.8333, 0.5, 0.2334], ["N", 0.0, 0.8333, 0.2334], ["N", 1.0, 0.3333, 0.2334], ["H", 0.3333, 1.0, 0.255], ["H", 0.1667, 0.1667, 0.255], ["H", 0.3333, 0.5, 0.255], ["H", 0.5, 0.8333, 0.255], ["H", 0.6667, 0.6667, 0.255], ["H", 0.6667, 0.1667, 0.255], ["H", 0.8333, 0.5, 0.255], ["H", 0.0, 0.8333, 0.255], ["H", 1.0, 0.3333, 0.255], ["N", 0.8732, 0.5541, 0.6856], ["O", 0.4442, 0.5169, 0.7502], ["Ta", 0.3397, 0.8178, 0.661], ["O", 0.0902, 0.7904, 0.7939], ["Y", 0.0224, 0.1601, 0.9304], ["O", 0.2484, 0.9446, 0.7431], ["N", 0.6037, 0.5099, 0.8481], ["Ta", 0.5255, 0.587, 0.8717], ["O", 0.3744, 0.4922, 0.6987], ["O", 0.3609, 0.8104, 0.7626], ["Y", 0.3197, 0.8206, 0.9274], ["O", 0.3774, 0.1935, 0.8491], ["O", 0.7705, 0.5744, 0.9088], ["O", 0.8623, 0.1659, 0.6329], ["Ta", 0.4989, 0.4439, 0.7148], ["O", 0.6545, 0.6066, 0.6862], ["O", 0.0119, 0.02, 0.7308], ["N", 0.8211, 0.516, 0.7941], ["O", 0.3487, 0.0267, 0.9107], ["Ta", 0.6546, 0.4943, 0.6526], ["Ta", 0.8313, 0.6601, 0.7149], ["O", 0.1801, 0.3136, 0.9613], ["N", 0.0402, 0.6768, 0.9096], ["N", 0.6387, 0.3335, 0.9578], ["Ta", 0.1647, 0.7297, 0.763], ["O", 0.1132, 0.5713, 0.7834], ["Ta", 0.6272, 0.4784, 0.9348], ["O", 0.6545, 0.8403, 0.9621], ["O", 0.0529, 0.1158, 0.6725], ["Ta", 0.9913, 0.6701, 0.6515], ["O", 0.6228, 0.2176, 0.7646], ["O", 0.8317, 0.6602, 0.9615], ["O", 0.891, 0.5869, 0.853], ["N", 0.6837, 0.5104, 0.7365], ["Ta", 0.4401, 0.3607, 0.8312], ["O", 0.8296, 0.1409, 0.9604], ["Ta", 0.305, 0.3372, 0.7721], ["O", 0.53, 0.7548, 0.8614], ["O", 0.3281, 0.6892, 0.6304], ["Y", 0.1176, 0.2939, 0.8493], ["N", 0.1733, 0.3626, 0.635], ["O", 0.3045, 0.1345, 0.6352], ["N", 0.4965, 0.3646, 0.7916], ["Ta", 0.6614, 0.3993, 0.7718], ["O", 0.5516, 0.9006, 0.9082], ["Ta", 0.4621, 0.1618, 0.9391], ["O", 0.5246, 0.3457, 0.6837], ["O", 0.8081, 0.0558, 0.6941], ["Y", 0.1974, 0.0499, 0.8752], ["O", 0.067, 0.8393, 0.8572], ["Y", 0.9752, 0.3469, 0.7758], ["O", 0.2741, 0.3575, 0.8116], ["Ta", 0.6676, 0.986, 0.9414], ["O", 0.9901, 0.9736, 0.6305], ["O", 0.2045, 0.1409, 0.7711], ["O", 0.6368, 0.1769, 0.7045], ["Y", 0.4965, 0.0202, 0.7397], ["O", 0.3277, 0.6691, 0.9603], ["O", 0.1388, 0.2034, 0.8917], ["Ta", 0.6989, 0.9027, 0.8782], ["O", 0.0646, 0.0706, 0.8393], ["O", 0.5075, 0.508, 0.9623], ["Ta", 0.8213, 0.2192, 0.711], ["O", 0.0147, 0.9011, 0.9081], ["O", 0.5003, 0.3158, 0.9138], ["O", 0.6468, 0.3254, 0.6353], ["N", 0.8457, 0.1563, 0.7465], ["O", 0.3479, 0.4436, 0.8604], ["Ta", 0.0223, 0.5309, 0.7055], ["O", 0.8092, 0.0314, 0.9104], ["Ta", 0.8064, 0.9677, 0.7409], ["O", 0.6048, 0.8899, 0.7367], ["O", 0.1515, 0.6717, 0.677], ["O", 0.3294, 0.1528, 0.9631], ["O", 0.8555, 0.8001, 0.8184], ["O", 0.0489, 0.4384, 0.8634], ["O", 0.8988, 0.4069, 0.7342], ["O", 0.9941, 0.9685, 0.9604], ["Ta", 0.9273, 0.6817, 0.8163], ["O", 0.7637, 0.7738, 0.8807], ["Ta", 0.0018, 0.8045, 0.9429], ["O", 0.6608, 0.8244, 0.6341], ["Ta", 0.1387, 0.004, 0.6568], ["N", 0.8205, 0.6457, 0.6332], ["O", 0.4682, 0.9785, 0.6359], ["Ta", 0.079, 0.5242, 0.898], ["N", 0.7779, 0.0066, 0.846], ["Y", 0.8081, 0.8862, 0.6661], ["O", 0.1642, 0.3647, 0.7585], ["O", 0.0491, 0.3878, 0.9237], ["Ta", 0.0169, 0.2507, 0.6568], ["Ta", 0.1969, 0.073, 0.7321], ["O", 0.9675, 0.2043, 0.8096], ["O", 0.7893, 0.8082, 0.7171], ["Ta", 0.9231, 0.7179, 0.8819], ["Y", 0.3731, 0.5465, 0.6544], ["O", 0.5163, 0.5582, 0.9116], ["O", 0.2486, 0.0788, 0.6916], ["N", 0.1657, 0.8452, 0.6374], ["N", 0.516, 0.4954, 0.6316], ["O", 0.8271, 0.942, 0.7788], ["O", 0.3943, 0.9504, 0.6908], ["N", 0.1629, 0.829, 0.9602], ["O", 0.9992, 0.5335, 0.63], ["N", 0.5166, 0.0201, 0.9566], ["Y", 0.4909, 0.1501, 0.6663], ["Y", 0.4086, 0.6773, 0.7298], ["O", 0.9872, 0.8332, 0.6773], ["O", 0.1865, 0.6226, 0.7291], ["O", 0.9953, 0.6917, 0.7351], ["O", 0.2731, 0.6243, 0.9032], ["Y", 0.3193, 0.4994, 0.9363], ["Ta", 0.901, 0.0085, 0.818], ["O", 0.371, 0.2672, 0.7328], ["O", 0.4238, 0.7341, 0.6822], ["N", 0.9932, 0.3595, 0.6874]]}, "definitions": "The barrier for holes is the channel's valence edge less the insulator's, and that for electrons is the insulator's conduction edge less the channel's. By our own rule, the glass's valence edge passes over one filled level for every 20 anions, which in oxides usually puts it 0.2 to 0.7 eV under the highest, and with nitrogen can put it further. Its conduction edge passes over up to as many empty levels that are spread over fewer than ten atoms.", "run_times": ["r²SCAN and HSE06 on the channel's crystal (4 atoms): 11 s on 16 vCPUs (Intel Xeon).", "melt, quench and vibrations of the glass with PET-MAD, 6 runs (99 atoms): 1,079 to 2,086 s each on 4 vCPUs (AMD EPYC, Intel Xeon).", "r²SCAN relaxation of the glass in the DFT code, 6 runs (99 atoms): 281 to 701 s each on 16 vCPUs (Intel Xeon).", "levels of the glass in the DFT code, once with HSE06 and twice with dielectric-dependent PBE0, 6 runs (99 atoms): 292 to 492 s each on 16 vCPUs (Intel Xeon).", "melt and quench of the insulator on the channel with PET-MAD, 10 runs (284 atoms): 744 to 3,537 s each on 16 vCPUs (AMD EPYC, Intel Xeon).", "r²SCAN relaxation of the stack in the DFT code, 10 runs (374 atoms): 441 to 2,018 s each on 16 vCPUs (Intel Xeon)."]}